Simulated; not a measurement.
{"formula": "PuCl4", "space_group": "P2/c", "property": "magnetic ground state among collinear orders", "method": {"name": "r²SCAN+rVV10", "program": "dft", "known_error": "On compounds of Ce, Yb and the actinides in our tests, it told rightly whether a magnet has a net moment or is an antiferromagnet in 29 of 41, and gave moments to 30 of 43 that have no magnetic order."}, "notes": ["The moments are spins alone, and a site's is that within a sphere whose radius is about 0.4 of its atom's shortest bond.", "A label such as Cl1 counts that element's sites, in the structure's order.", "The values with spin–orbit coupling rest on a further run, with no atom moved and the spins started along c. All the others leave it out. A small change in an actinide's spin doesn't show that the coupling matters little.", "A partly filled 5f shell has several states in r²SCAN, and a calculation can end in one that is up to 0.1 eV per atom above the lowest, with another gap and another ranking of the magnetic orders.", "The moments on plutonium are the spins alone, without the orbital moment, which opposes the spin and is usually as large or larger. The real moments on plutonium, and their order, may be quite different, or they may vanish.", "r²SCAN puts the filled 5f levels of plutonium too high and the empty ones too low, so the real gap may be much wider than r²SCAN's, as it was by 1.5 to 2 eV in our tests of three dioxides."], "caution": "Some of these results are doubtful; see the notes after them.", "values": {"magnetic_order": "ferromagnetic", "kind_of_order_is_decided_in_this_method": false, "net_moment_μB_per_formula_unit": 4.0, "magnetisation_T": 0.31, "site_moments_μB": {"Pu": 3.8, "Cl1": -0.03, "Cl2": -0.05}, "with_spin_orbit": {"sizes_of_spin_moments_μB": {"Pu": 3.61}, "net_spin_moment_μB_per_formula_unit": 3.84}, "without_it_on_the_same_k_points": {"sizes_of_spin_moments_μB": {"Pu": 3.8}, "net_spin_moment_μB_per_formula_unit": 4.0}, "list_of_orders": [{"order": "spins opposed in none of the Pu–Pu pairs at 4.15 Å, all at 6.05 Å, none at 6.45 Å and all at 7.23 Å", "energy_meV_per_magnetic_atom": -0.2}, {"order": "parallel spins", "energy_meV_per_magnetic_atom": 0}, {"order": "spins opposed in none of the Pu–Pu pairs at 4.15 Å, none at 6.05 Å, all at 6.45 Å and none at 7.23 Å", "energy_meV_per_magnetic_atom": 0.1}, {"order": "spins opposed in none of the Pu–Pu pairs at 4.15 Å, all at 6.05 Å, all at 6.45 Å and all at 7.23 Å", "energy_meV_per_magnetic_atom": 0.5}, {"order": "spins opposed in all of the Pu–Pu pairs at 4.15 Å, all at 6.05 Å, half at 6.45 Å and none at 7.23 Å", "energy_meV_per_magnetic_atom": 7.1}]}, "structure": {"cell": {"a": 6.444, "b": 7.232, "c": 6.941, "beta": 112.61}, "sites": [["Pu", "2e", 0, 0.1575, 0.25], ["Cl", "4g", 0.2367, 0.1148, 0.0101], ["Cl", "4g", 0.2604, 0.382, 0.4928]], "relaxed_in": "r²SCAN+rVV10", "starting_structure": "a calculated one from the Alexandria database"}, "ground_state": {"method": "r²SCAN+rVV10", "program": "dft", "energy_above_hull_meV_per_atom": 79}, "notes_on_the_results": {"notes": ["By their coarse meshes of k-points, the list's energies can be several meV off.", "The crystal lies 79 meV per atom above another structure of this formula, one built by analogy with a form of ThCl₄, in space group C2/c.", "The magnetic order is undecided, since the lowest states are too close to rank with confidence. One of them has opposed spins and no net moment, and the values are for another.", "No state is clearly lower than this one, of those found from 18 collinear starts. The list's distances and energies, per Pu, are from rougher runs with fewer k-points, on the structure relaxed from parallel spins. With the full k-points, and relaxed only where that promised a gain, the best other state lies 0.2 meV per Pu lower. That is so slight that parallel spins are shown by convention. The gap depends on the order: in r²SCAN+rVV10 and on the same k-points, another state, with opposed spins and no net moment, has a gap that is 0.05 eV wider. In the rougher runs, an opposed order at +3.7 meV per Pu has a gap in r²SCAN+rVV10 that is 0.12 eV wider than parallel spins'. The list leaves out further states, from +3.7 up."]}}